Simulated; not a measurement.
{"formula": "B2Cl4", "space_group": "Pbca", "property": "effective masses", "method": {"name": "r²SCAN+rVV10 without spin–orbit coupling or phonons, as the bare bands' conductivity masses, averaged over each edge's carriers at 300 K", "program": "The DFT code and BoltzTraP2 26.3.1"}, "notes": ["A carrier's mass is the harmonic mean over directions.", "The distance to the next band is the least at one k-point, among the states within 0.1 eV of the edge.", "A density-of-states mass gives the effective density of states at 300 K, and can lie under the conductivity mass where a band isn't parabolic.", "The remaining notes are on the crystal's structure and ground state.", "In a crystal of molecules, the gap in r²SCAN+rVV10 was typically 35 to 45% narrower than by G₀W₀ in our tests."], "caution": "Some of these results are doubtful; see the notes after them.", "values": {"electron_mass_mₑ": 1.6, "electron_masses_by_direction_mₑ": {"along b": 0.77, "along a": 2.5, "along c": 4.5}, "electron_density_of_states_mass_mₑ": 1.8, "effective_density_of_conduction_states_at_300_K_per_cm3": 6.2e+19, "conduction_bottom_at": "Γ", "distance_to_the_next_conduction_band_eV": 0.0, "hole_mass_mₑ": 4.5, "hole_masses_by_direction_mₑ": {"along c": 3.5, "along b": 4.2, "along a": 6.7}, "hole_density_of_states_mass_mₑ": 3.9, "effective_density_of_valence_states_at_300_K_per_cm3": 1.9e+20, "valence_top_at": "Γ", "distance_to_the_next_valence_band_eV": 0.0}, "structure": {"cell": {"a": 6.164, "b": 7.501, "c": 11.866}, "sites": [["B", "8c", 0.1145, 0.0582, 0.0161], ["Cl", "8c", 0.2303, 0.0487, 0.1497], ["Cl", "8c", 0.2406, 0.1887, 0.9118]], "relaxed_in": "r²SCAN+rVV10", "starting_structure": "a measured one from the Crystallography Open Database"}, "ground_state": {"method": "r²SCAN+rVV10", "program": "dft", "energy_above_hull_meV_per_atom": 107, "magnetic_order": "none"}, "notes_on_the_results": {"notes": ["A check of the slopes at some points suggests that the interpolation makes the holes about 9% too heavy."], "on_the_method": {"known_error": "We have no test on crystals of molecules or on bands as narrow as its holes', whose masses depend strongly on the functional, and whose real carriers often hop as small polarons."}}, "run_times": {"this_property": ["r²SCAN+rVV10 single point with band energies, 5 runs (24 atoms, 16 k-points): from 8 s (bands at 28 k-points) to 35 s (bands at 320 k-points) on 16 vCPUs (AMD EPYC), summing to 1.8 min.", "BoltzTraP2, band interpolation and Boltzmann transport (24 atoms, 9 bands, 303 irreducible k-points): 3 s on 4 vCPUs (AMD EPYC).", "Together these used 28 vCPU-minutes."]}}